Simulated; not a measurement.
{"formula": "CoF2", "space_group": "P4_2/mnm", "property": "surface energy and band edges", "of": {"face": "(1 0 0)", "termination": "F, with Co at 0.92 Å beneath it as cut"}, "method": {"name": "r²SCAN+U (U = 2.3 eV on Co) on a slab, with HSE06 for the band edges that are marked so", "program": "dft", "known_error": "Magnets with a gap are untested, and on ten faces of other crystals ionisation energies were on average 0.8 eV too low in r²SCAN and 0.4 eV off in HSE06, and up to 1.7 and 1.1 too low. No slab in those tests had a U."}, "notes": ["The slab was started in the crystal's magnetic order, and no other was tried at the face.", "The moments are sizes, for each element's outermost atoms, however deep those lie. Each is within a sphere whose radius is about 0.4 of its atom's shortest bond, so a change in that bond at the face changes the value by that alone.", "The cut breaks 13.4 Co–F (2.02 Å) bonds per nm², for the two new faces together.", "The slab is bare and stoichiometric. A learned potential (PET-OMat) chose its cut and starting positions, from which r²SCAN+U relaxed it, with its middle held. A reconstruction may have been missed.", "The remaining notes are on the crystal's structure and ground state.", "In our tests on five chlorides and bromides, the gap in r²SCAN with a U was up to 1.5 eV too narrow. We have tested no fluoride, whose gap may be several eV too narrow.", "r²SCAN+U can choose the wrong magnetic order, or give one to a crystal that really has none."], "caution": "Some of these results are doubtful; see the notes after them.", "values": {"surface_energy_J_per_m2": 0.77, "ionisation_energy_eV": 7.69, "electron_affinity_eV": 3.86, "ionisation_energy_hse06_eV": 8.23, "electron_affinity_hse06_eV": 3.21, "gap_at_face_eV": 3.83, "tensile_surface_stress_averaged_over_directions_N_per_m": 1.2, "outer_atoms_move_out_from_slab_middle_A": {"F": 0.1}, "moment_within_spheres_of_topmost_atoms_μB": {"Co": 2.58}, "their_moment_within_spheres_in_the_crystal_μB": {"Co": 2.64}}, "structure": {"cell": {"a": 4.69, "c": 3.189}, "sites": [["Co", "2a", 0, 0, 0], ["F", "4f", 0.3043, 0.3043, 0]], "relaxed_in": "r²SCAN+U (U = 2.3 eV on Co)", "starting_structure": "a measured one from the Crystallography Open Database", "slab": {"atoms": 30, "thickness_A": 23.4, "surface_cell": {"a": 3.19, "b": 4.69, "gamma": 90.0}}}, "ground_state": {"method": "r²SCAN+U", "program": "dft", "energy_above_hull_meV_per_atom": 0, "magnetic_order": "antiferromagnetic"}, "notes_on_the_results": {"notes": ["In HSE06 the crystal and the slab may have their open shells in different states, so its band edges are less sure.", "In the slab's middle, the orbitals that have a U started from the crystal's own filling. Near its faces they went on from a thinner slab's, which had started from that too. The free atoms were slightly shaken. Some or all of the outer Co ions ended in another filling than the crystal's. The outer ions' other fillings weren't searched, and one may lie lower."]}, "run_times": {"this_property": ["The learned potential PET-OMat, first guess at the structure, which DFT may not use (6 atoms): 11 s on 4 vCPUs (AMD EPYC).", "The learned potential PET-OMat, screening and relaxations of candidate slabs, 3 runs (at most 96 atoms): from 31 s (1 face) to 2.7 min (13 faces) on 16 vCPUs, summing to 4.1 min.", "r²SCAN+U relaxation in a fixed cell, 9 runs (spin-polarised): from 17 s (6 atoms, 200 k-points, 5 steps) to 4.5 min (36 atoms, 18 k-points, cell with vacuum, 8 steps) on 16 vCPUs (AMD EPYC), summing to 13 min.", "r²SCAN+U single point, 6 runs (spin-polarised): from 7 s (6 atoms, 224 k-points) to 30 s (24 atoms, 9 k-points, cell with vacuum) on 4 vCPUs (AMD EPYC), summing to 1.7 min.", "r²SCAN+U single point, 6 runs (spin-polarised, cell with vacuum): from 19 s (18 atoms, 35 k-points) to 60 s (36 atoms, 28 k-points) on 16 vCPUs (AMD EPYC), summing to 3.9 min.", "r²SCAN+U single point with band energies, 3 runs (spin-polarised, cell with vacuum): from 1.7 min (30 atoms, 35 k-points, bands at 53 k-points) to 2.0 min (36 atoms, 20 k-points, bands at 38 k-points) on 16 vCPUs (AMD EPYC), summing to 5.6 min.", "r²SCAN+U single point with band energies, 2 runs (6 atoms, bands at 1 k-point, spin-polarised): 7 s (64 k-points) and 8 s (175 k-points) on 4 vCPUs (Intel Xeon).", "HSE06 single point with band energies (6 atoms, 64 k-points, bands at 4 k-points, spin-polarised): 9 s on 16 vCPUs (AMD EPYC).", "HSE06 single point, 3 runs (spin-polarised, cell with vacuum): from 10 min (18 atoms, 12 k-points) to 55 min (24 atoms, 8 k-points) on 16 vCPUs (AMD EPYC), summing to 98 min.", "Together these used 33 vCPU-hours.", "These runs were for 3 cuts of its faces together."]}}